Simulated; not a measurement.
{"series": "Mo(C6H6)2* → Mo(cyclo[CCHCHCHCHCH])(C6H6)* + H* (C6H6 is benzene, C6H6) on Mo(321)", "what_changes": "the layer that covers the face", "about": "These values are gathered from the members' own records, and the series may have further members that aren't given here. A pair of members is compared in the methods that have both. The methods disagree on it if two put it in opposite orders, each by more than any stated margin, and it's otherwise too close to tell if one is within that margin. Signs are counted likewise. A percentage is null where the mean size is within the margin. Agreement between methods doesn't show that they're right.", "quantities": [{"quantity": "the top above the free molecule, in eV", "methods_and_checks": ["Plane-wave PAW DFT. rev-vdW-DF2 made the structures and vibrations, from starts that learned potentials proposed, and r²SCAN+rVV10, optB88-vdW and RPBE are single points on those structures. optB88-vdW is close kin to rev-vdW-DF2, so their agreement shows little. RPBE has no dispersion, so it binds large fragments too weakly, to the slab and to each other. A star marks what is adsorbed. Energies are electronic, with no zero-point energy unless they say so. PET-MAD ran with D3 dispersion. A covered cell keeps its whole layer, and no barrier to getting through that is counted. Against 15 barriers of small molecules on Ru, Rh, Ir and NiAl, derived from measurements (three are those of functionals that match molecular beams, one of them RPBE), the mean absolute error was 0.41 eV (46% of the mean size) in rev-vdW-DF2, 0.50 (55%) in r²SCAN+rVV10, 0.35 (39%) in optB88-vdW and 0.16 (18%) in RPBE. On average rev-vdW-DF2 put the 7 from the gas 0.56 eV (77%) too low, the 5 splittings on the surface 0.29 eV (31%) too low and the 3 recombinations 0.28 eV (22%) too high. In rev-vdW-DF2, 29 differences between them of over 0.2 eV (0.87 on average) were 58% off, and 86% had the right sign. So rev-vdW-DF2 missed our pass mark (0.2 eV and 25%, with differences under 50% off and 85% right in sign). RPBE met it. Trends between faces are barely tested. No measured case had a halogen, a precursor or a large ligand, or was on Mo or a silicide. That check is of clean faces. Among spectators only two values were checked, water's binding among O on Ru and CO's barrier to burning among O on Rh (with 0.44 of a layer, against the measured 0.5), and the mean absolute error was 0.18 eV (20% of the mean size) in rev-vdW-DF2, 0.33 (37%) in r²SCAN+rVV10, 0.18 (21%) in optB88-vdW and 0.27 (30%) in RPBE. These are too few for a pass."], "members": [{"member": "none", "rev-vdW-DF2": -4.95, "r²SCAN+rVV10": -5.55, "optB88-vdW": -4.52, "RPBE": -1.94}, {"member": "C6H6*, 2 in the cell, or 1.2 a nm² (C6H6 is benzene, C6H6)", "note": "Its own record lists doubts.", "rev-vdW-DF2": -4.16, "r²SCAN+rVV10": -4.72, "optB88-vdW": -3.59, "RPBE": -0.47}, {"member": "CO*, 11 in the cell, or 6.6 a nm²", "note": "Its own record lists doubts.", "rev-vdW-DF2": -2.89, "r²SCAN+rVV10": -2.99, "optB88-vdW": -2.52, "RPBE": 0.96}, {"member": "H*, 18 in the cell, or 10.8 a nm²", "note": "Its own record lists doubts.", "rev-vdW-DF2": -2.78, "r²SCAN+rVV10": -3.14, "optB88-vdW": -2.14, "RPBE": 0.61}, {"member": "NH*, 18 in the cell, or 10.8 a nm²", "note": "Its own record lists doubts.", "rev-vdW-DF2": 0.06, "r²SCAN+rVV10": -0.07, "optB88-vdW": -0.06, "RPBE": 1.43}, {"member": "O*, 18 in the cell, or 10.8 a nm²", "note": "Its own record lists doubts.", "rev-vdW-DF2": -0.73, "r²SCAN+rVV10": -0.94, "optB88-vdW": -0.93, "RPBE": 0.85}], "agreement": {"margin": 0.05, "all methods but RPBE": {"on_each_member's_sign": {"agree": 5, "disagree": 1}, "on_each_pair's_order": {"agree": 14, "disagree": 1}}, "all methods": {"on_each_member's_sign": {"agree": 2, "disagree": 4}, "on_each_pair's_order": {"agree": 13, "disagree": 2}}, "r²SCAN+rVV10 against rev-vdW-DF2": {"on_each_member's_sign": {"agree": 5, "disagree": 1}, "on_each_pair's_order": {"agree": 14, "disagree": 1}, "mean_difference": -0.327, "mean_absolute_difference_as_percent_of_the_mean_size": 12.6, "mean_absolute_difference_in_changes_between_members_as_percent_of_their_mean_size": 11.1}, "optB88-vdW against rev-vdW-DF2": {"on_each_member's_sign": {"agree": 5, "disagree": 1}, "on_each_pair's_order": {"agree": 15, "disagree": 0}, "mean_difference": 0.282, "mean_absolute_difference_as_percent_of_the_mean_size": 15.0, "mean_absolute_difference_in_changes_between_members_as_percent_of_their_mean_size": 17.9}, "RPBE against rev-vdW-DF2": {"on_each_member's_sign": {"agree": 3, "disagree": 3}, "on_each_pair's_order": {"agree": 13, "disagree": 2}, "mean_difference": 2.81, "mean_absolute_difference_as_percent_of_the_mean_size": 108.5, "mean_absolute_difference_in_changes_between_members_as_percent_of_their_mean_size": 53.9}}}]}